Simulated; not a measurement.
{"formula": "K2AgYCl6", "space_group": "P2_1/c", "property": "spin–orbit splittings at the band edges", "method": {"name": "r²SCAN with spin–orbit coupling", "program": "dft", "known_error": "In our tests on 11 semiconductors with no atom heavier than tellurium, r²SCAN's split-off energies were typically 5% under the measured ones (in Carrier and Wei, arXiv:cond-mat/0403409), while its gaps are usually too narrow, and its spin splittings have had only one test against measurement (Sakano et al., arXiv:1205.3005)."}, "notes": ["The bands, and so the gap, were made self-consistent with spin–orbit coupling, with no atom moved.", "The crystal has an inversion, which with time reversal keeps every level twofold, so no band's spins are split.", "Coordinates of k are in the reciprocal axes of the conventional cell.", "The remaining notes are on the crystal's structure and ground state.", "r²SCAN+rVV10 puts Cu's and Ag's filled d levels too high, so such a compound's gap is typically 1 to 2 eV too narrow, and can close."], "values": {"r²SCAN_gap_without_the_coupling_eV": 4.12, "r²SCAN_gap_with_the_coupling_eV": 4.08, "valence_top_at": "zone-boundary point k = (0, 0.5, 0.5)", "conduction_bottom_at": "zone-boundary point k = (0.5, 0.5, −0.5)", "valence_spin_splitting_meV": 0, "valence_spin_splitting_coefficient_α_eV_Å": 0, "conduction_spin_splitting_meV": 0, "conduction_spin_splitting_coefficient_α_eV_Å": 0}, "structure": {"cell": {"a": 7.039, "b": 7.545, "c": 12.23, "beta": 123.69}, "sites": [["K", "4e", 0.2179, 0.0816, 0.7485], ["Ag", "2a", 0, 0, 0], ["Y", "2d", 0.5, 0, 0.5], ["Cl", "4e", 0.1438, 0.187, 0.45], ["Cl", "4e", 0.2677, 0.703, 0.4492], ["Cl", "4e", 0.357, 0.0255, 0.2515]], "relaxed_in": "r²SCAN+rVV10", "starting_structure": "a calculated one from the Alexandria database"}, "ground_state": {"method": "r²SCAN+rVV10", "program": "dft", "energy_above_hull_meV_per_atom": 23, "magnetic_order": "none"}, "notes_on_the_results": {"notes": ["Without the coupling, neither edge is a threefold level that lies clear of the other bands, so no split-off energy is given."]}, "run_times": {"this_property": ["r²SCAN single point (20 atoms, 24 k-points): 36 s on 4 vCPUs (Intel Xeon).", "r²SCAN single point (20 atoms, 72 k-points): 8 s on 16 vCPUs (AMD EPYC).", "r²SCAN single point with band energies, 2 runs (20 atoms, 24 k-points): 19 s (bands at 50 k-points) and 37 s (bands at 54 k-points) on 16 vCPUs (Intel Xeon).", "r²SCAN+SOC single point with band energies (20 atoms, 24 k-points, with a search for the band edges over many further k-points): 21 s on 16 vCPUs (AMD EPYC).", "Together these used 25 vCPU-minutes."]}}